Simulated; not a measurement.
{"formula": "Ba2N2Se", "space_group": "C2/c", "property": "Bader charges", "method": {"name": "r²SCAN+rVV10, with Bader's analysis of the density", "program": "our DFT code", "known_error": "In our tests on over 100 crystals, our DFT code's and VASP's mean charges of an element differed by 0.01 e in the median, and by about 0.3 e at most, in perchlorates, where our DFT code's match a calculation with all the electrons."}, "notes": ["A Bader charge is not an oxidation state: in a salt it's usually smaller, and in an alloy it also counts how the atoms share the space.", "Our own script averages the atoms' charges, and gives any maximum of the density on a bond between two like atoms of a non-metal or metalloid to those atoms.", "The remaining notes are on the crystal's structure and ground state.", "r²SCAN+rVV10 can choose the wrong magnetic order, or give one to a crystal that really has none."], "caution": "The crystal's structure or ground state is in some doubt; see the notes after the results.", "values": {"mean_charges_e": {"Ba": 1.42, "N": -0.7, "Se": -1.43}, "mean_basin_volumes_Å3": {"Ba": 27.2, "N": 16.5, "Se": 40.0}}, "structure": {"cell": {"a": 15.102, "b": 4.491, "c": 7.69, "beta": 102.4}, "sites": [["Ba", "8f", 0.1334, 0.2144, 0.138], ["N", "8f", 0.2287, 0.3523, 0.5253], ["Se", "4e", 0, 0.7186, 0.25]], "relaxed_in": "r²SCAN+rVV10", "starting_structure": "a calculated one from the Alexandria database"}, "ground_state": {"method": "r²SCAN+rVV10", "program": "our DFT code", "energy_above_hull_meV_per_atom": 45, "magnetic_order": "antiferromagnetic"}, "notes_on_the_results": {"notes": ["The remaining notes are on the crystal's structure and ground state.", "In its magnetic order, a distortion shifts atoms by up to 0.01 Å, which is averaged out in the structure that is given.", "Where a spin is spread over several atoms, as here, the gap in r²SCAN+rVV10 was typically about half of HSE06's in our tests."]}, "run_times": {"this_property": ["Our DFT code, r²SCAN+rVV10 single point with Bader charges (20 atoms, 96 k-points, spin-polarised): 2.5 min on 16 vCPUs (AMD EPYC)."]}}